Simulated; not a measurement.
{"formula": "ZnTa2O6", "space_group": "P4_2/mnm", "property": "Bader charges", "method": {"name": "r²SCAN, with Bader's analysis of the density", "program": "our DFT code", "known_error": "In our tests on over 100 crystals, our DFT code's and VASP's mean charges of an element differed by 0.01 e in the median, and by about 0.3 e at most, in perchlorates, where our DFT code's match a calculation with all the electrons."}, "notes": ["A Bader charge is not an oxidation state: in a salt it's usually smaller, and in an alloy it also counts how the atoms share the space.", "Our own script averages the atoms' charges, and gives any maximum of the density on a bond between two like atoms of a non-metal or metalloid to those atoms.", "The values leave out spin–orbit coupling.", "The remaining notes are on the crystal's structure and ground state.", "In a wide-gap oxide of Ti, V, Nb, Ta, Mo or W, the gap in r²SCAN is typically 0 to 15% below the measured edge of absorption, by our tests."], "structure": {"cell": {"a": 4.739, "c": 9.189}, "sites": [["Zn", "2a", 0, 0, 0], ["Ta", "4e", 0, 0, 0.332], ["O", "4f", 0.3109, 0.3109, 0], ["O", "8j", 0.2957, 0.2957, 0.323]], "relaxed_in": "r²SCAN", "starting_structure": "a calculated one from the Materials Cloud three-dimensional crystals database, as copied in the data set Massive Atomic Diversity"}, "values": {"mean_charges_e": {"Zn": 1.44, "Ta": 3.06, "O": -1.26}, "mean_basin_volumes_Å3": {"Zn": 8.8, "Ta": 8.9, "O": 12.8}}, "ground_state": {"method": "r²SCAN", "program": "our DFT code", "energy_above_hull_meV_per_atom": 7, "magnetic_order": "none"}, "notes_on_the_results": {"notes": ["The remaining notes are on the crystal's structure and ground state.", "The crystal lies 7 meV per atom above another structure of this formula, a measured one (COD 2002311) in space group Pbcn."]}, "run_times": {"this_property": ["Our DFT code, r²SCAN single point with Bader charges (18 atoms, 192 k-points): 27 s on 4 vCPUs (AMD EPYC)."]}}